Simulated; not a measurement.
{"material": "amorphous SiO₂/largely crystalline HfO₂ with an oxide layer of 50% Lu and 50% V", "family": "dipole layers between amorphous silica and largely crystalline hafnia", "design": {"dopant": "V", "codopant": "Lu", "share": 50}, "added_cations_1e14_per_cm2": {"Lu": 3.63, "V": 3.63}, "method": "Learned potentials made this structure. NEP89 quenched the two films, and PET-MAD relaxed them, and then, with every mass set to 25 u, melted the middle of the stack at 5000 K, held it at 3200 K for 4.5 ps, cooled it to 1400 K in 9 ps and then to 100 K, and relaxed it. r²SCAN at 500 eV (PAW, Γ point, dipole correction) then relaxed it for up to 12 steps, towards 0.12 eV/Å. Atoms tagged 0 stayed where the potentials put them, and those tagged 2 moved as one body. The undoped stacks' and crystalline oxides' values were calculated beforehand in the DFT code, with the same PAW files. A threshold shift is the vacuum step of a blank, which is the same stack with a layer of HfO₂, less this stack's.", "check_against_measurements": "This method missed its check: for six elements, differences between mean shifts were 0.32 V off, where 0.25 was allowed and predicting no change gives 0.44. That supports a large change's direction, and not its size. The other quantities are unchecked. No measured shift was compared for Lu. No measured shift was compared for V.", "limits": "There is no silicon channel, gate metal or fixed charge, and the layer was put at the interface by hand. The potentials have no explicit long-range electrostatics. PET-MAD's energies favour large dipoles more than r²SCAN's do, so it probably exaggerates differences between layers. The slab's free faces can set its gap. The melt's height is fixed by an assumed volume for each oxide, which the added thickness mostly repeats.", "note": "This is one small glass. Its step scatters from glass to glass by 0.6 to 1.2 V, depending on the layer, so only the mean of many is a prediction. A state's shares are as the DFT code divides it among the atoms, and another division would give other shares.", "zero_of_the_shifts": "The blank only adds HfO₂ to HfO₂, which should shift nothing, yet its vacuum step lies 0.26 ± 0.05 V from that of the stack with no layer, for an unknown cause. So the zero of these shifts is unsure by about that much, and those from the blank were mostly more negative than the measured ones. This layer's mean shift is negative from the blank and positive from the stack with no layer, so the calculation doesn't show which way it moves a threshold.", "threshold_shift_of_all_cells_V": {"mean": -0.132, "standard_error": 0.076, "cells": 128, "mean_from_the_stack_with_no_layer": 0.132}, "r2SCAN": {"vacuum_step_hafnia_less_silica_eV": -1.795, "slab_gap_eV": 2.827, "highest_filled_state_shares": {"O": 0.94, "Si": 0.02, "Hf": 0.01, "V": 0.01, "Lu": 0.03}, "lowest_empty_state_shares": {"O": 0.27, "Si": 0.0, "Hf": 0.02, "V": 0.69, "Lu": 0.01}, "threshold_shift_V": 0.135, "largest_force_left_eV_per_angstrom": 0.08, "dopants": {"Lu": {"effective_coordination_number": 5.79, "oxygen_bond_angstrom": 2.226, "share_of_its_oxygens_on_Si": 0.32, "share_of_its_oxygens_on_Hf": 0.59}, "V": {"effective_coordination_number": 3.61, "oxygen_bond_angstrom": 1.724, "share_of_its_oxygens_on_Si": 0.29, "share_of_its_oxygens_on_Hf": 0.35}}, "Si_O_Si_bridges": 42, "oxygens_on_one_Si": 12, "O_O_bonds": 0}, "structure_from_the_learned_potentials": {"cell_angstrom": [10.5, 10.5, 30.0], "elements": "O O O O O O Si O O O O Si O Si O O O O O O Si Si O O O Si O O Si Si O O Si O O O Si Si O O O Si O Si O Si O O O O O Si Si Si O O Si Si O Si O Si O Si O O O Si O O O Si O Hf Hf O O Hf O Hf Hf O O Hf O O Hf O O O O O Hf Hf Hf O O O O O O Hf O Hf O O O Hf O Hf O Hf Hf Hf O O Hf O O O O O O Hf O O O O O O O O Hf O O O Hf Hf O O Hf Hf O O O O V V Lu O O O O O Lu O Lu O O O O O V V O Lu O O", "tags": "011100101001001010101011100101000010110010110100011001110010010011011101122211221122222221111111222122221222111221111121211112221121122121222111111111111111111111111111", "positions_angstrom": [[5.513, 0.102, 5.805], [9.587, 0.906, 10.204], [2.958, 7.839, 14.247], [6.602, 7.043, 10.411], [1.048, 9.253, 6.568], [4.401, 6.578, 8.693], [4.346, 3.546, 9.938], [0.268, 1.223, 5.764], [5.871, 8.821, 13.97], [9.171, 1.807, 7.75], [7.974, 6.078, 5.636], [5.918, 10.35, 13.522], [6.774, 4.021, 6.614], [9.333, 6.546, 8.377], [9.893, 0.064, 12.583], [2.059, 8.61, 8.882], [5.469, 5.804, 13.395], [5.366, 3.629, 8.696], [9.256, 6.66, 9.972], [2.837, 3.448, 9.255], [5.284, 7.579, 9.626], [8.251, 4.642, 6.414], [4.606, 4.724, 11.036], [0.632, 6.343, 13.203], [8.521, 8.958, 14.354], [6.03, 10.327, 8.819], [4.247, 4.987, 6.651], [6.006, 0.145, 10.38], [10.263, 1.562, 8.902], [2.748, 8.893, 10.366], [8.074, 7.434, 7.823], [4.642, 2.486, 6.397], [9.298, 1.867, 6.13], [9.106, 3.44, 5.692], [1.239, 1.833, 11.305], [2.879, 0.58, 6.304], [8.592, 9.587, 12.857], [1.5, 4.97, 12.96], [4.71, 0.629, 8.278], [7.489, 8.835, 5.709], [0.53, 8.628, 14.323], [4.408, 0.924, 6.688], [1.779, 8.572, 11.622], [4.568, 0.637, 11.041], [7.22, 0.104, 7.765], [4.391, 4.81, 12.664], [5.75, 8.758, 8.582], [9.016, 5.047, 7.803], [2.831, 7.26, 6.748], [4.511, 2.208, 10.801], [3.245, 10.438, 10.424], [1.318, 0.357, 6.684], [1.547, 7.996, 7.475], [1.512, 3.19, 10.335], [1.29, 3.997, 14.276], [1.296, 4.363, 11.456], [7.268, 7.373, 6.389], [4.265, 6.544, 7.071], [8.522, 8.253, 11.885], [5.257, 3.793, 7.083], [1.049, 0.831, 8.221], [8.084, 6.904, 11.084], [5.643, 7.14, 6.429], [7.098, 10.354, 6.153], [4.67, 0.312, 12.606], [4.148, 8.083, 10.656], [0.276, 7.023, 7.757], [10.178, 1.377, 11.668], [8.119, 5.522, 11.972], [0.277, 3.072, 9.307], [8.124, 0.929, 5.492], [5.86, 6.028, 14.953], [2.272, 4.122, 16.99], [0.497, 1.888, 24.078], [0.497, 7.143, 24.076], [5.75, 3.041, 24.499], [0.665, 10.06, 18.817], [5.786, 3.326, 18.923], [9.251, 8.292, 24.5], [9.248, 9.728, 22.972], [0.489, 0.87, 20.358], [0.555, 2.276, 18.803], [2.242, 8.29, 24.502], [7.497, 7.144, 24.081], [7.496, 0.639, 22.491], [3.996, 0.638, 22.489], [2.247, 4.477, 22.979], [5.748, 8.292, 24.508], [9.248, 5.85, 24.449], [5.701, 4.739, 20.816], [5.842, 1.991, 20.438], [2.317, 7.281, 20.684], [5.527, 8.966, 19.015], [2.215, 8.76, 19.28], [7.638, 0.823, 20.419], [7.691, 1.997, 18.639], [7.5, 3.365, 22.684], [3.997, 5.89, 22.494], [0.5, 5.881, 22.496], [5.898, 2.266, 17.073], [0.499, 3.356, 22.687], [3.996, 7.141, 24.08], [5.744, 0.601, 24.446], [2.246, 9.726, 22.971], [2.206, 2.039, 20.671], [0.497, 8.605, 22.678], [2.25, 5.848, 24.45], [5.749, 4.481, 22.975], [4.248, 4.923, 18.673], [3.953, 0.996, 20.414], [7.185, 3.445, 13.687], [5.747, 9.729, 22.977], [9.251, 4.479, 22.978], [7.508, 5.899, 20.389], [7.434, 10.004, 18.857], [9.045, 7.179, 20.081], [2.187, 3.463, 19.122], [5.696, 9.963, 20.798], [2.245, 3.038, 24.507], [5.238, 4.777, 15.828], [3.998, 3.364, 22.69], [5.921, 0.752, 14.859], [9.236, 4.721, 20.817], [4.047, 6.117, 20.332], [2.414, 4.752, 20.725], [9.246, 0.598, 24.444], [3.998, 8.612, 22.691], [0.496, 0.631, 22.493], [3.862, 10.098, 18.932], [10.002, 3.717, 16.799], [7.496, 5.891, 22.496], [5.937, 9.676, 17.088], [6.924, 8.519, 15.641], [9.248, 3.04, 24.504], [5.745, 5.85, 24.449], [5.945, 7.226, 20.004], [7.498, 1.895, 24.074], [0.446, 6.235, 20.324], [7.496, 8.612, 22.69], [2.246, 0.596, 24.443], [3.996, 1.891, 24.075], [9.371, 3.47, 19.009], [2.229, 10.017, 20.889], [0.728, 7.502, 18.728], [7.319, 0.073, 12.691], [5.233, 7.208, 15.958], [6.92, 0.783, 17.287], [1.653, 7.921, 13.328], [3.7, 5.978, 16.902], [4.303, 3.39, 13.377], [3.821, 7.542, 18.55], [2.986, 5.578, 12.908], [9.272, 10.024, 20.801], [7.506, 4.605, 18.822], [9.588, 7.066, 14.96], [8.171, 0.609, 16.347], [5.562, 2.796, 14.873], [3.918, 2.408, 18.886], [8.61, 8.046, 16.811], [0.482, 4.79, 18.998], [7.396, 6.536, 14.997], [0.755, 6.059, 16.065], [0.828, 4.387, 16.003], [8.537, 4.11, 12.992], [9.437, 2.719, 12.272], [9.422, 8.748, 18.631], [9.262, 2.084, 20.56], [9.33, 4.804, 14.246]]}, "structure_after_r2SCAN": {"cell_angstrom": [10.5, 10.5, 30.0], "elements": "O O O O O O Si O O O O Si O Si O O O O O O Si Si O O O Si O O Si Si O O Si O O O Si Si O O O Si O Si O Si O O O O O Si Si Si O O Si Si O Si O Si O Si O O O Si O O O Si O Hf Hf O O Hf O Hf Hf O O Hf O O Hf O O O O O Hf Hf Hf O O O O O O Hf O Hf O O O Hf O Hf O Hf Hf Hf O O Hf O O O O O O Hf O O O O O O O O Hf O O O Hf Hf O O Hf Hf O O O O V V Lu O O O O O Lu O Lu O O O O O V V O Lu O O", "tags": "011100101001001010101011100101000010110010110100011001110010010011011101122211221122222221111111222122221222111221111121211112221121122121222111111111111111111111111111", "positions_angstrom": [[5.513, 0.102, 5.805], [9.617, 0.907, 10.211], [2.997, 7.389, 14.608], [6.634, 7.013, 10.37], [1.048, 9.253, 6.568], [4.401, 6.578, 8.693], [4.341, 3.568, 9.912], [0.268, 1.223, 5.764], [6.008, 8.942, 13.833], [9.171, 1.807, 7.75], [7.974, 6.078, 5.636], [6.137, 10.478, 13.45], [6.774, 4.021, 6.614], [9.333, 6.546, 8.377], [10.067, 0.051, 12.537], [2.059, 8.61, 8.882], [5.439, 5.968, 13.228], [5.366, 3.629, 8.696], [9.302, 6.634, 9.962], [2.837, 3.448, 9.255], [5.315, 7.563, 9.605], [8.251, 4.642, 6.414], [4.625, 4.813, 10.913], [0.612, 6.395, 13.1], [8.707, 8.899, 14.184], [6.03, 10.327, 8.819], [4.247, 4.987, 6.651], [6.012, 0.162, 10.38], [10.263, 1.562, 8.902], [2.796, 8.871, 10.376], [8.074, 7.434, 7.823], [4.642, 2.486, 6.397], [9.298, 1.867, 6.13], [9.106, 3.44, 5.692], [1.273, 1.907, 11.286], [2.879, 0.58, 6.304], [8.739, 9.6, 12.727], [1.498, 5.049, 12.753], [4.71, 0.629, 8.278], [7.489, 8.835, 5.709], [0.779, 8.59, 14.28], [4.408, 0.924, 6.688], [1.961, 8.499, 11.732], [4.599, 0.687, 11.054], [7.22, 0.104, 7.765], [4.346, 5.005, 12.504], [5.75, 8.758, 8.582], [9.016, 5.047, 7.803], [2.831, 7.26, 6.748], [4.518, 2.25, 10.793], [3.272, 10.428, 10.517], [1.318, 0.357, 6.684], [1.547, 7.996, 7.475], [1.503, 3.22, 10.264], [1.381, 4.036, 14.022], [1.239, 4.461, 11.279], [7.268, 7.373, 6.389], [4.265, 6.544, 7.071], [8.559, 8.317, 11.72], [5.257, 3.793, 7.083], [1.049, 0.831, 8.221], [8.116, 6.913, 11.035], [5.643, 7.14, 6.429], [7.098, 10.354, 6.153], [4.834, 0.523, 12.649], [4.205, 8.082, 10.646], [0.276, 7.023, 7.757], [10.234, 1.404, 11.652], [8.168, 5.553, 11.949], [0.262, 3.078, 9.262], [8.124, 0.929, 5.492], [5.965, 6.035, 14.764], [2.408, 4.077, 16.626], [0.687, 2.027, 23.695], [0.688, 7.282, 23.693], [5.94, 3.18, 24.116], [0.839, 10.196, 18.451], [5.939, 3.477, 18.549], [9.441, 8.431, 24.118], [9.438, 9.867, 22.589], [0.68, 1.009, 19.985], [0.757, 2.401, 18.477], [2.432, 8.429, 24.119], [7.687, 7.283, 23.698], [7.687, 0.778, 22.108], [4.187, 0.777, 22.106], [2.438, 4.616, 22.596], [5.938, 8.431, 24.125], [9.438, 5.989, 24.066], [5.874, 4.876, 20.427], [6.03, 2.135, 20.056], [2.493, 7.421, 20.32], [5.693, 9.087, 18.65], [2.381, 8.892, 18.914], [7.81, 0.975, 20.025], [7.882, 2.128, 18.239], [7.691, 3.504, 22.302], [4.187, 6.029, 22.111], [0.69, 6.02, 22.113], [6.046, 2.399, 16.766], [0.689, 3.494, 22.304], [4.187, 7.28, 23.697], [5.934, 0.74, 24.063], [2.436, 9.864, 22.588], [2.406, 2.171, 20.328], [0.687, 8.744, 22.295], [2.44, 5.987, 24.068], [5.939, 4.62, 22.592], [4.266, 5.035, 18.326], [4.144, 1.12, 20.034], [7.094, 3.543, 13.582], [5.937, 9.868, 22.594], [9.441, 4.618, 22.595], [7.69, 6.026, 20.006], [7.589, 10.163, 18.464], [9.227, 7.308, 19.771], [2.391, 3.594, 18.798], [5.885, 10.093, 20.42], [2.435, 3.176, 24.124], [5.273, 4.822, 15.599], [4.188, 3.502, 22.307], [6.222, 0.892, 14.789], [9.422, 4.848, 20.439], [4.212, 6.249, 19.942], [2.56, 4.895, 20.394], [9.436, 0.737, 24.062], [4.188, 8.751, 22.308], [0.687, 0.77, 22.11], [4.044, 10.224, 18.556], [10.094, 3.651, 16.516], [7.686, 6.03, 22.114], [6.125, 9.746, 16.734], [7.088, 8.477, 15.451], [9.438, 3.179, 24.121], [5.936, 5.989, 24.066], [6.118, 7.341, 19.603], [7.688, 2.034, 23.691], [0.629, 6.341, 19.952], [7.687, 8.751, 22.307], [2.436, 0.735, 24.06], [4.186, 2.03, 23.692], [9.542, 3.569, 18.639], [2.418, 10.151, 20.512], [0.887, 7.63, 18.38], [7.514, 0.152, 12.593], [5.444, 7.231, 15.805], [7.115, 0.894, 16.847], [1.872, 7.763, 13.409], [3.646, 6.212, 16.485], [4.133, 3.613, 13.232], [3.962, 7.677, 18.185], [2.924, 5.819, 12.598], [9.445, 10.148, 20.41], [7.681, 4.733, 18.45], [9.678, 6.986, 14.835], [8.463, 0.714, 16.048], [5.403, 2.85, 14.675], [4.096, 2.514, 18.523], [8.731, 8.003, 16.624], [0.676, 4.914, 18.61], [7.513, 6.491, 14.742], [0.837, 6.025, 15.895], [0.928, 4.353, 15.76], [8.525, 4.106, 12.929], [9.418, 2.709, 12.236], [9.582, 8.894, 18.367], [9.439, 2.205, 20.199], [9.39, 4.735, 14.167]]}, "run_times": ["melt and quench of 2 cells with the learned potential PET-MAD, 64 runs (168 atoms): 2,407 to 5,410 s each on 4 vCPUs (AMD EPYC, Intel Xeon).", "r²SCAN relaxation, 128 runs (168 atoms): 108 to 1,601 s each on 16 vCPUs (AMD EPYC, Intel Xeon).", "HSE06 single point, 4 runs (168 atoms): 664 to 1,218 s each on 16 vCPUs (AMD EPYC, Intel Xeon)."]}